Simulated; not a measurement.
{"formula": "La2NiRuO6", "space_group": "P2_1/c", "property": "barrier to an ion's migration", "of": {"ion": "La", "charge": 3, "mechanism": "vacancy", "path": "the easiest that leads in all three directions"}, "method": {"name": "r²SCAN+U (U = 2.4 eV on Ni) in a supercell, on paths from nudged elastic bands in the learned potential PET-OMat", "program": "The DFT code, with UPET 0.3.1 and ASE 3.30 for the paths", "known_error": ""}, "notes": ["The barrier is the least energy, above the lowest form of one isolated vacancy, at which the hops that were found join into one network in three directions. The energy to make the vacancy, its binding to other defects, and zero-point motion are left out.", "The potential's own figures and the size corrections come from structures that the learned potential PET-OMat relaxed and DFT didn't. The potential was trained on PBE, and has no notion of charge.", "Each energy has its own size correction, for the strain between the defect and its periodic copies, which the potential finds in a cell of 320 atoms. By a sum over point charges, the charge's interaction with its copies makes the barrier too high by about 2.0 eV divided by the static permittivity, which wasn't calculated.", "The limiting hop is that of DFT's path, and needn't be the one that sets the potential's own barrier.", "The search follows a limited number of forms and hops, and can miss a lower path.", "Fixed settings of the search for hops, unless a run says otherwise: BFGS relaxes the defect's forms to 0.015 eV/Å or for 150 steps, whichever comes first. Each hop is first relaxed halfway along, in up to 5 of the roomiest ways past the atoms in between. Only hops that may bear on a barrier, and a few more, get a band, by one of those ways. Another way gets one only if its middle lies below that band's top, so a lower way can be missed. A band starts with 5 to 9 images between its ends, and has springs of 1 eV/Å² and the improved tangent. FIRE moves it to 0.3 eV/Å or for 25 steps, and then, with its top image climbing and looser limits for the others, to 0.04 eV/Å or for 80 steps. A band that passes a resting place is split there. A top image that hasn't settled is then moved on its own, by BFGS. A hop is given up if its ends relax to other places, if over 0.12 eV/Å is left on its top image, or if an atom jumps over 2.2 Å between images. In a larger cell BFGS relaxes each form and saddle to 0.01 eV/Å or for 110 steps, with a saddle kept from moving along its unstable mode, or along its band if none is found. It counts as lost there if its fastest atom's distance to one of its 4 nearest neighbours changes by over 0.3 Å. Any band still running 120 minutes into the search is stopped, and so is any relaxation at 180 minutes.", "Fixed settings of the denser bands in PET-OMat: up to 12 hops that still have no saddle, and may decide the easiest path or the barrier that was asked for, get such bands from two starts, and keep the lower. Those have 7 to 35 images between their ends, whatever number the run has set, and springs of 5 eV/Å². FIRE moves them whole for up to 250 steps, and only then do their top images climb, by BFGS. They are given up 220 minutes into the search, and in this potential the search's other two limits on time are 180 minutes longer than usual.", "Fixed settings of DFT's correction of a hop: it takes up to 10 quasi-Newton steps, which start from the potential's force constants and move no atom over 0.2 Å. They end once the next is predicted to change the energy by under 0.02 eV, or 0.06 after the last that is allowed, and that change is added. A saddle whose first forces reach 0.15 eV/Å (rms) is also tested by a step off it, if any step is left.", "The remaining notes are on the crystal's structure and ground state.", "r²SCAN+U can choose the wrong magnetic order, or give one to a crystal that really has none."], "caution": "Some of these results are doubtful; see the notes after them.", "structure": {"cell": {"a": 5.594, "b": 5.587, "c": 9.653, "beta": 125.23}, "sites": [["La", "4e", 0.2595, 0.0514, 0.7511], ["Ni", "2a", 0, 0, 0], ["Ru", "2d", 0.5, 0, 0.5], ["O", "4e", 0.1688, 0.0083, 0.2534], ["O", "4e", 0.2498, 0.6993, 0.0412], ["O", "4e", 0.3441, 0.2113, 0.0482]], "relaxed_in": "r²SCAN+U (U = 2.4 eV on Ni)", "starting_structure": "a measured one from the Crystallography Open Database"}, "values": {"barrier_in_all_three_directions_eV": 2.48, "hops_calculated_in_DFT": [{"between": "two La sites", "length_Å": 4.0, "saddle_above_the_lowest_form_eV": 2.41}, {"between": "two La sites", "length_Å": 4.02, "direction": "along ⟨110⟩", "saddle_above_the_lowest_form_eV": 2.41}, {"between": "two La sites", "length_Å": 3.97, "saddle_above_the_lowest_form_eV": 2.48}, {"between": "two La sites", "length_Å": 3.89, "direction": "along ⟨110⟩", "saddle_above_the_lowest_form_eV": 2.68}], "neighbours_of_the_moving_ion": {"at_the_limiting_saddle": "4 O at 2.27 to 2.37 Å and 2 Ru at 2.92 Å", "nearest_other_atom_there": "Ni at 2.95 Å", "nearest_O_there_had_they_not_moved": "1.68 to 2.36 Å", "nearest_O_when_it_is_on_its_lattice_site": "8 at 2.39 to 2.77 Å"}, "size_correction_in_the_barrier_eV": -0.1, "by_the_learned_potential_alone": {"barrier_in_all_three_directions_eV": 2.29, "energies_along_the_limiting_hop_without_size_correction_eV": [0.0, 0.32, 1.0, 1.8, 2.29, 1.73, 0.89, 0.3, 0.0], "limiting_hop_bows_by_Å": 0.1}}, "ground_state": {"method": "r²SCAN+U", "program": "dft", "energy_above_hull_meV_per_atom": 0, "magnetic_order": "ferrimagnetic"}, "notes_on_the_results": {"notes": ["The supercell has 80 atoms and repeats every 11.2 Å, with the crystal's lattice held. The vacancy is made by removing La³⁺, against a uniform background charge, so no polaron goes with it. The crystal's gap is too narrow to tell whether the vacancy keeps that charge, or passes some of it to the bands.", "The supercell's net moment is 0.0 μB with the vacancy at rest, and 0.0 at the saddle. Each was started from one pattern of spins, and other states of the spins or orbitals, which weren't searched, could shift the barrier. With a U and so small a gap there are many such states, so the two cells may have ended in unlike ones.", "On the potential's vacancy and saddle, r²SCAN+U found forces of 0.37 eV/Å (rms). Relaxing them in r²SCAN+U moved atoms by up to 0.11 Å. That took 2 steps for the vacancy and 3 steps for the saddle.", "The easiest path, which crosses the crystal in the bc plane, takes 2.41 eV, by a calculation that rests partly on structures which only the potential relaxed.", "To the potential this lattice is squeezed, with a mean pressure of 3.2 GPa, which can shift its own values. PET-OMat learned the oxides and fluorides of Ni with a Hubbard U. PET-OMat takes no spins as input, and learned mostly from parallel ones.", "In the supercell the potential has 2.38 eV for the saddle that limits its own easiest path, and on the same structures, with no atom moved, a second potential, MACE-MPA-0, has 2.80 eV.", "The remaining notes are on the crystal's structure and ground state.", "Against the structure on which the magnetic orders were first compared, the lowest one's relaxation shifts atoms by up to 0.05 Å.", "The crystal has moments on Ru, which has no U, and in our tests on such compounds so narrow a gap in r²SCAN+U was typically a seventh of HSE06's.", "The ground state leaves out spin–orbit coupling, which is strong on Ru, and can change or remove the moments, and with them the order and any gap."]}, "run_times": {"this_property": ["The learned potential PET-OMat, relaxations and nudged elastic bands for a vacancy's hops, then single points of the smaller cell in MACE-MPA-0 (79 atoms, at least 4 paths, minima and saddles relaxed again with 319 atoms): 4.4 min on 16 vCPUs (AMD EPYC).", "The learned potential PET-OMat, finite-difference Hessian to precondition DFT's steps, 5 runs (79 atoms): 43 to 88 s each on 4 vCPUs, summing to 5.6 min.", "r²SCAN+U single point, 21 runs (79 atoms, 9 k-points, spin-polarised, charged cell): 52 s to 1.7 min each on 16 vCPUs (AMD EPYC), summing to 28 min.", "Together these used 8.9 vCPU-hours."]}}